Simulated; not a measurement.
{"what": "The least recoil energy that knocks NH off a surface, as in sputtering and in the ion step of plasma atomic layer etching", "surface": "AlN(10-10), with one F on each top Al and one H on each top N", "kick": "It's given to the group NH, led by its N, along the outward normal. All its atoms get the same velocity, whereas a real collision usually hits one. Of a recoil of the N alone, only 93% would be the motion of the group as a whole, so its threshold could be quite different.", "series": "Other records change the material, its ending, the modifier, its coverage, the kicked atoms or the angle.", "method": "Born–Oppenheimer molecular dynamics in plane-wave PAW DFT, with r²SCAN in VASP, a cutoff of 400 eV and no dipole correction. It has Γ alone, Gaussian smearing of 0.08 eV, whose free energy it follows, and the PAW files Al, F, H and N.", "search": "The kicked atoms are given one common velocity, and the rest start still, at 0 K. Velocity Verlet moves them on VASP's forces, with no thermostat and a time step that keeps each move under about 0.1 Å. As bonds stretch, the electrons are solved again from spin-polarised starts, and a lower state is taken. A trial near the threshold then goes back to about where that state became the lower. The energy that it still gains is added to the outward motion of the kicked atoms and their ligands. A trial ends once the leading atom has turned back, or has come clear, with whatever it carries, by 2.5 Å more than the covalent radii's sum and at least 4 Å, or by 0.8 Å less once it's over the whole slab and pulled by under 0.2 eV/Å. One that does neither in 1.6 ps or 700 steps, or that nears the slab's next image, counts as not leaving. One that is clear counts as leaving if it has energy to spare. That is its kinetic energy along the normal, less the binding that remains and the numerical drift of the total energy, of which a hot molecule, or one with atoms that weren't kicked, is charged only its rise's share. The binding comes from the slab and the fragment calculated apart, each neutral and as it stands. Kicks are tried until one that takes it off and one that doesn't lie within 6%. That assumes that a stronger kick never does less, which can fail where the atom runs into others or can take them with it. Where that seemed likely, a weaker kick was tried too.", "limits": "This is one site and one direction, and counts only the first flight. What leaves is taken to be neutral, and the electrons stay in their lowest state that was found. Their total spin is free to change, which a real flight may be too quick for, and would then cost more. There are no vibrations, which would spread the threshold, and no spin–orbit coupling, which would lower it for a heavy open-shell atom. It isn't the ion energy at which sputtering begins, since an ion passes on only part of its energy, and that has to be turned outwards.", "check_against_measurements": "Three thresholds in r²SCAN were checked against electron-beam damage. A threshold's largest part is the energy to free an atom, which was checked by 24 elements' cohesive energies, without zero-point or spin–orbit terms. In r²SCAN those are a mean of 0.36 eV (6%) off, and the differences between elements 0.51 eV (25%), of which 94% have the right sign. The three thresholds meet the marks that were set beforehand, and those differences miss theirs, of 20%. Neither check has a surface of this sort, so it's unchecked.", "slab": "Al₄₈F₁₂H₁₂N₄₈, over 93 Å². The slab was cut from the bulk crystal, with 4 bilayers and the same ending on its back. That and the lowest 2 bilayers are held. The best arrangements from annealing with the learned potential PET-MAD-S were at most 0.01 eV lower in DFT. Its lattice is r²SCAN+rVV10's, from our DFT code. Its free atoms were relaxed in r²SCAN in VASP, to a largest force of 0.04 eV/Å.", "threshold_in_r²SCAN": {"eV": 10.9, "between_eV": [10.69, 11.15], "found": "as the middle of those two kicks, to within 2.1%", "the_N_leaves_just_above_it_as": "NH", "ratio_to_the_frozen_removal_energy": 1.35}, "the_kicked_atoms": {"about": "In r²SCAN, before the kick. Bonds are judged by distance, up to 1.25 times the covalent radii's sum, but none is counted between a compound's cations, and only one for an H on a non-metal. Bader's charges scatter by about 0.1 e between like atoms.", "kicked_mass_Da": 15.0, "depth_of_the_N_under_the_highest_atom_Å": 1.6, "bonds_to_the_rest_Å": {"N–Al": [1.88, 1.88, 1.89]}, "bonds_within_the_group_Å": {"N–H": [1.03]}, "Bader_charges_e": {"the_kicked_N": -2.07, "the_whole_group": -1.58, "mean_of_the_atoms_that_hold_it": {"Al": 2.41}}, "the_slab's_gap_on_these_k_points_eV": 5.3}, "frozen_removal_energy": {"about": "The energy to take the kicked atoms far away with every atom frozen, theirs and the slab's, as single points on the r²SCAN structure. The slab and the free atoms are each neutral, and each the lowest that a few starting spins led to. The other methods start from r²SCAN's electronic states, and only rVV10 has long-range dispersion. Nothing relaxes, so it's more than a desorption energy.", "eV": {"r²SCAN": 8.1, "r²SCAN+rVV10": 8.21, "PBEsol": 8.22, "RPBE": 7.24, "HSE06": 7.89}, "the_methods": "agree that it costs energy", "spread_eV": 0.98, "spread_%_of_r²SCAN's": 12.2, "moments_in_r²SCAN_μB": {"free NH": 2, "the slab that is left": 0.0}}, "trials_in_r²SCAN": [{"kick_eV": 10.69, "outcome": "the N turned back", "after_fs": 83, "steps_calculated": 76, "highest_rise_of_the_group's_centre_Å": 2.83, "gained_by_changes_of_spin_state_eV": 0.65, "drift_of_the_total_energy_%_of_the_kick": 0.4}, {"kick_eV": 11.15, "outcome": "NH leaves", "after_fs": 142, "steps_calculated": 121, "highest_rise_of_the_group's_centre_Å": 5.03, "kinetic_energy_along_the_normal_eV": 0.35, "binding_that_remains_eV": 0.02, "spare_eV": 0.27, "gained_by_changes_of_spin_state_eV": 0.78, "drift_of_the_total_energy_%_of_the_kick": 1.1}, {"kick_eV": 11.63, "outcome": "NH leaves", "after_fs": 62, "steps_calculated": 58, "highest_rise_of_the_group's_centre_Å": 3.89, "kinetic_energy_along_the_normal_eV": 1.76, "binding_that_remains_eV": 0.09, "spare_eV": 1.59, "gained_by_changes_of_spin_state_eV": 0.07, "drift_of_the_total_energy_%_of_the_kick": 0.6}], "tests_of_the_method": {"The frozen removal energy in r²SCAN on a shifted 2×2 mesh": {"eV": 8.16, "difference_eV": 0.06, "difference_%": 0.8}, "The whole search in PBEsol, on the slab relaxed in it at the same lattice": {"eV": 10.9, "difference_eV": -0.02, "difference_%": -0.2, "between_eV": [10.61, 11.19], "note": "The kicks that were tried don't resolve this difference."}, "The whole search in RPBE, on the slab relaxed in it at the same lattice": {"eV": 9.86, "difference_eV": -1.06, "difference_%": -9.7, "between_eV": [9.592, 10.12]}}, "structure": {"about": "In Å, with atoms counted from 0.", "cell": [[10.556, 0.0, 0.0], [-4.685, 8.773, 0.0], [0.0, 0.0, 26.1]], "symbols": ["Al", "Al", "Al", "Al", "Al", "Al", "N", "N", "N", "N", "N", "N", "Al", "Al", "Al", "Al", "Al", "Al", "N", "N", "N", "N", "N", "N", "Al", "Al", "Al", "Al", "Al", "Al", "N", "N", "N", "N", "N", "N", "Al", "Al", "Al", "Al", "Al", "Al", "N", "N", "N", "N", "N", "N", "Al", "Al", "Al", "Al", "Al", "Al", "N", "N", "N", "N", "N", "N", "Al", "Al", "Al", "Al", "Al", "Al", "N", "N", "N", "N", "N", "N", "Al", "Al", "Al", "Al", "Al", "Al", "N", "N", "N", "N", "N", "N", "Al", "Al", "Al", "Al", "Al", "Al", "N", "N", "N", "N", "N", "N", "F", "F", "F", "F", "F", "F", "H", "H", "H", "H", "H", "H", "F", "F", "F", "F", "F", "F", "H", "H", "H", "H", "H", "H"], "positions": [[4.118, 2.172, 3.552], [1.775, 6.559, 3.552], [6.856, 3.635, 3.552], [4.513, 8.021, 3.552], [-0.962, 5.097, 3.552], [1.38, 0.71, 3.552], [3.226, 3.841, 3.597], [0.884, 8.228, 3.597], [5.964, 5.304, 3.597], [8.307, 0.917, 3.597], [-1.854, 6.766, 3.597], [0.489, 2.379, 3.597], [4.294, 5.137, 4.45], [6.636, 0.751, 4.45], [-3.524, 6.599, 4.45], [-1.182, 2.213, 4.45], [-0.787, 8.061, 4.45], [1.556, 3.675, 4.45], [3.41, 6.792, 4.467], [5.753, 2.406, 4.467], [-4.408, 8.254, 4.467], [-2.066, 3.868, 4.467], [3.015, 0.944, 4.467], [0.672, 5.33, 4.467], [5.476, 2.924, 6.25], [3.133, 7.311, 6.25], [-2.342, 4.386, 6.25], [0.0, 0.0, 6.25], [0.395, 5.848, 6.25], [2.738, 1.462, 6.25], [4.581, 4.6, 6.236], [6.924, 0.213, 6.236], [-3.237, 6.062, 6.236], [-0.894, 1.675, 6.236], [-0.5, 7.524, 6.236], [1.843, 3.137, 6.236], [5.673, 5.849, 7.14], [8.015, 1.463, 7.14], [-2.146, 7.312, 7.14], [0.197, 2.925, 7.14], [5.278, 0.001, 7.14], [2.935, 4.387, 7.14], [4.778, 7.524, 7.15], [7.121, 3.137, 7.151], [1.646, 0.213, 7.15], [-0.697, 4.6, 7.15], [4.383, 1.675, 7.15], [2.041, 6.062, 7.15], [6.844, 3.656, 8.94], [4.501, 8.042, 8.94], [-0.974, 5.118, 8.94], [1.369, 0.732, 8.94], [1.764, 6.58, 8.94], [4.107, 2.194, 8.94], [5.95, 5.33, 8.929], [8.293, 0.944, 8.929], [-1.868, 6.792, 8.929], [0.475, 2.406, 8.929], [0.87, 8.254, 8.929], [3.213, 3.868, 8.929], [-3.514, 6.579, 9.829], [-1.171, 2.193, 9.829], [-0.776, 8.041, 9.829], [1.567, 3.655, 9.829], [6.647, 0.731, 9.829], [4.305, 5.118, 9.829], [-4.408, 8.254, 9.843], [-2.065, 3.868, 9.844], [3.015, 0.944, 9.843], [0.672, 5.33, 9.844], [5.753, 2.406, 9.843], [3.41, 6.792, 9.844], [-2.352, 4.405, 11.63], [-0.011, 0.018, 11.629], [0.386, 5.867, 11.629], [2.728, 1.481, 11.629], [3.123, 7.329, 11.63], [5.466, 2.943, 11.628], [-3.236, 6.06, 11.612], [-0.894, 1.674, 11.612], [-0.498, 7.522, 11.612], [1.844, 3.136, 11.612], [6.924, 0.212, 11.612], [4.582, 4.598, 11.612], [-2.134, 7.29, 12.523], [0.209, 2.903, 12.524], [0.604, 8.753, 12.524], [2.947, 4.366, 12.525], [8.027, 1.442, 12.524], [5.684, 5.828, 12.524], [1.661, 0.184, 12.479], [-0.681, 4.571, 12.481], [4.399, 1.647, 12.48], [2.056, 6.033, 12.482], [7.136, 3.109, 12.481], [4.794, 7.495, 12.481], [-1.851, 6.76, 14.078], [0.493, 2.373, 14.078], [0.886, 8.224, 14.079], [3.23, 3.835, 14.079], [8.311, 0.912, 14.079], [5.967, 5.299, 14.079], [1.489, 0.505, 13.443], [-0.85, 4.892, 13.445], [4.229, 1.97, 13.443], [1.884, 6.354, 13.445], [6.963, 3.43, 13.444], [4.622, 7.816, 13.444], [4.399, 1.645, 2.0], [2.057, 6.031, 2.0], [7.137, 3.107, 2.0], [4.794, 7.494, 2.0], [-0.681, 4.57, 2.0], [1.662, 0.183, 2.0], [3.056, 4.161, 2.636], [0.713, 8.548, 2.637], [5.794, 5.623, 2.637], [8.136, 1.237, 2.637], [-2.025, 7.085, 2.637], [0.318, 2.699, 2.636]], "held_atoms": [0, 1, 2, 3, 4, 5, 6, 7, 8, 9, 10, 11, 12, 13, 14, 15, 16, 17, 18, 19, 20, 21, 22, 23, 24, 25, 26, 27, 28, 29, 30, 31, 32, 33, 34, 35, 36, 37, 38, 39, 40, 41, 42, 43, 44, 45, 46, 47, 108, 109, 110, 111, 112, 113, 114, 115, 116, 117, 118, 119], "kicked_atoms": [90, 102], "direction_of_the_kick": [0, 0, 1], "moves_of_over_0.2_Å_by_the_end_of_the_trial_at_11.15_eV": {"Al 84": [0.13, -0.23, -0.31], "N 90": [0.81, -1.5, 5.14], "F 96": [-0.37, 0.7, -0.23], "F 97": [-0.11, 0.2, 0.06], "H 102": [0.62, -1.08, 3.5]}}, "run_times": ["r²SCAN relaxation in VASP (120 atoms): 447 s on 32 vCPUs (AMD EPYC).", "single point in VASP (r²SCAN), 6 runs (118 to 120 atoms): 47 to 267 s each on 32 vCPUs (AMD EPYC).", "single points of a free atom or molecule in VASP, in several spin states (r²SCAN), 3 runs (2 atoms): 44 to 56 s each on 16 vCPUs (AMD EPYC).", "a leg of a r²SCAN trajectory in VASP, 5 runs (120 atoms): 2,397 to 4,596 s each on 32 vCPUs (AMD EPYC, Intel Xeon).", "PBEsol relaxation in VASP (120 atoms): 121 s on 32 vCPUs (Intel Xeon).", "a leg of a PBEsol trajectory in VASP, 2 runs (120 atoms): 1,548 to 2,760 s each on 32 vCPUs (AMD EPYC).", "single point in VASP (PBEsol) (118 atoms): 86 s on 32 vCPUs (AMD EPYC).", "single points of a free atom or molecule in VASP, in several spin states (PBEsol) (2 atoms): 24 s on 16 vCPUs (AMD EPYC).", "RPBE relaxation in VASP (120 atoms): 186 s on 32 vCPUs (AMD EPYC).", "a leg of a RPBE trajectory in VASP, 4 runs (120 atoms): 1,769 to 3,415 s each on 32 vCPUs (AMD EPYC, Intel Xeon).", "single point in VASP (RPBE), 3 runs (118 atoms): 107 to 121 s each on 32 vCPUs (AMD EPYC, Intel Xeon).", "single points of a free atom or molecule in VASP, in several spin states (RPBE), 3 runs (2 atoms): 25 to 34 s each on 16 vCPUs (AMD EPYC).", "single points in VASP (r²SCAN, r²SCAN+rVV10, PBEsol, RPBE), 2 runs (118 to 120 atoms): 102 to 142 s each on 32 vCPUs (AMD EPYC, Intel Xeon).", "single points of a free atom or molecule in VASP, in several spin states (r²SCAN, r²SCAN+rVV10, PBEsol, RPBE) (2 atoms): 89 s on 16 vCPUs (AMD EPYC).", "r²SCAN single point in VASP, with Bader's charges by critic2 (120 atoms): 188 s on 32 vCPUs (Intel Xeon).", "single points in VASP (r²SCAN, HSE06), 2 runs (118 to 120 atoms): 394 to 401 s each on 32 vCPUs (AMD EPYC).", "single points of a free atom or molecule in VASP, in several spin states (r²SCAN, HSE06) (2 atoms): 73 s on 16 vCPUs (AMD EPYC)."]}